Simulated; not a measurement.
{"property": "binding energies and charge levels of a defect pair", "host": "α-Al₂O₃", "formula": "Al2O3", "space_group": "R-3c", "defect": "F on a site of O next to an interstitial H", "symbol": "F_O–H_i", "method": "The defects' values and the gaps are calculated by DFT, and not measured. The main ones are the hybrid HSE06's, with PBE0's and r²SCAN's beside them where those were obtained. The program is the DFT code, a plane-wave PAW code, at 420 eV, with one mean-value k-point in each supercell. In every functional the cell is held at r²SCAN's lattice, and the host's sites and the distances between them are r²SCAN's. At each charge r²SCAN relaxed many starts in the small cell (sites, bonds made or broken, spins and random moves), and the best of those in the main cell. HSE06 then relaxed the best few at the charges that might be stable, with further starts where a carrier might settle on one atom. PBE0, whose gap is wider, relaxed HSE06's lowest states again. Charged cells have Kumagai and Oba's correction (Phys. Rev. B 89, 195205), by our own code, with the static permittivity. Band edges are the perfect crystal's in the same functional, a hybrid's from a coarse mesh plus r²SCAN's change to a fine one, and they aren't shifted to the measured gap. As a check of the size, r²SCAN's lowest structures were relaxed again in the large cell. There is no spin–orbit coupling, dispersion term or vibrational energy. Each run's spin is collinear and fixed. Open shells with no net spin were tried only on dangling bonds in a covalent crystal, or where some moments had turned over by themselves. Holes on separate anions were mostly tried only with parallel spins, so their net spin is undecided.", "known_error": "Against 60 measured levels of pairs, most of them in Si and none a deep one in an oxide, this method's HSE06 missed by 0.09 eV on average and by at most 0.42, so close levels or spins may be in the wrong order, and 14 of the 60 came out metastable or at or beyond a band's edge. Against 18 measured binding energies HSE06 missed by 0.21 eV on average and by at most 0.74, nearly always binding too strongly. Other functionals' values weren't checked against measurements. Levels in wide-gap oxides and nitrides are probably less sure, since they move with the share of exact exchange. The large cell moved about 95% of r²SCAN's levels and bindings by 0.09 eV or less, though it tends to move a layered host's further. Searching 61 defects again, with three times the random moves, found a lower state in HSE06 for 5 of them, by 0.2 to 0.5 eV, and at 7 of 183 stable charges.", "definitions": "The two parts are nearest neighbours of their kinds of site, and an interstitial lies beside its partner or on an atom beside it. A binding energy is the separate parts' energy less the pair's, so it's positive where they attract. At a fixed charge the parts share it in the cheapest way that their counted states allow, which may leave a hole (h⁺) or an electron (e⁻) to the crystal. At a given Fermi level each has its own stable charge, and electrons come and go at that level. A neutral defect is the lowest of its neutral state and its charged ones with their carriers given to the crystal, at the band's edge or self-trapped. Each charge has the lowest sites, shape and spin that were found for it, so a level may join states on unlike sites. Levels are thermodynamic. Stable charges, structures and unlabelled values are HSE06's. A level at or just beyond an edge is of a localised state, and may lie inside the real gap, above all where HSE06's is too narrow. Another functional's values are for the same charges, from its own valence band, and may lie outside its own gap. They're left out where no such state was obtained in it, or its lowest isn't counted. A state isn't counted if a carrier has over 30% of its weight spread on the far half of the atoms, so shallow, hydrogen-like levels are missing, and such a donor or acceptor shows as charged across the gap. Nor is one in which the host breaks down at an extreme charge, by joining its anions with more holes than the parts bring or by further atoms leaving their sites, though most that have a milder charge's shape do count, as do most pairs with v_O at +2. Such states weren't searched in full. A state's energy is its cell's less the perfect cell's, with its electrons exchanged at the valence band's top and no reservoir for its atoms. Its nearest atoms are in Å from its middle. An atom's moment is the spin in its share of the cell, which can be a neighbour's dangling bond's. A small v is a vacancy.", "notes_with_values_in_HSE06_unless_they_name_another_method": ["Some of these results are doubtful; see the notes after them."], "band_gap_eV": {"HSE06": 8.11, "PBE0": 8.86, "r2SCAN": 7.14}, "binding_energies": {"at_fixed_charge": [{"reaction": "F_O(+1) + H_i(+1) + h⁺ → F_O–H_i(+3)", "binding_eV": {"HSE06": -0.01}}, {"reaction": "F_O(+1) + H_i(+1) → F_O–H_i(+2)", "binding_eV": {"HSE06": -0.12, "PBE0": -0.13, "r2SCAN": -0.19, "r2SCAN_in_the_large_cell": -0.2}}, {"reaction": "F_O(+1) + H_i(-1) → F_O–H_i(0)", "binding_eV": {"HSE06": 0.99, "PBE0": 0.99, "r2SCAN": 0.99, "r2SCAN_in_the_large_cell": 0.98}}, {"reaction": "F_O(-1) + H_i(-1) → F_O–H_i(-2)", "binding_eV": {"HSE06": 0.58, "PBE0": 0.58, "r2SCAN": 0.59, "r2SCAN_in_the_large_cell": 0.61}}], "by_fermi_level_in_HSE06": [{"fermi_level": "the valence band's top", "reaction": "F_O(+1) + H_i(+1) → F_O–H_i(+3) + e⁻", "binding_eV": {"HSE06": -0.01}}, {"fermi_level": "mid-gap", "reaction": "F_O(+1) + H_i(+1) → F_O–H_i(+2)", "binding_eV": {"HSE06": -0.12}}, {"fermi_level": "the conduction band's bottom", "reaction": "F_O(-1) + H_i(-1) → F_O–H_i(-2)", "binding_eV": {"HSE06": 0.58}}], "between_neutral_defects_in_HSE06": {"binding_eV": {"HSE06": 4.12}, "with_their_carriers_in_the_crystal": []}}, "stable_charges_in_HSE06": [3, 2, 0, -2], "charge_transition_levels": [{"transition": "(+3/+2)", "above_valence_band_eV": {"HSE06": 0.12, "r2SCAN": -0.51}, "below_conduction_band_in_HSE06_eV": 7.99}, {"transition": "(+2/0)", "above_valence_band_eV": {"HSE06": 4.93, "PBE0": 5.31, "r2SCAN": 4.06, "r2SCAN_in_the_large_cell": 4.05}, "below_conduction_band_in_HSE06_eV": 3.18}, {"transition": "(0/-2)", "above_valence_band_eV": {"HSE06": 7.73, "PBE0": 8.11, "r2SCAN": 6.98, "r2SCAN_in_the_large_cell": 6.97}, "below_conduction_band_in_HSE06_eV": 0.38}], "levels_of_metastable_charges_between": [{"transition": "(+2/+1)", "above_valence_band_eV": {"HSE06": 5.91, "r2SCAN": 4.88}, "below_conduction_band_in_HSE06_eV": 2.19}, {"transition": "(+1/0)", "above_valence_band_eV": {"HSE06": 3.95, "r2SCAN": 3.23}, "below_conduction_band_in_HSE06_eV": 4.16}, {"transition": "(-1/-2)", "above_valence_band_eV": {"HSE06": 7.17, "r2SCAN": 6.49}, "below_conduction_band_in_HSE06_eV": 0.93}], "parts_alone": {"F_O": {"stable_charges_in_HSE06": [1, -1], "charge_transition_levels": [{"transition": "(+1/-1)", "above_valence_band_eV": {"HSE06": 7.52, "PBE0": 7.9, "r2SCAN": 6.78, "r2SCAN_in_the_large_cell": 6.79}, "below_conduction_band_in_HSE06_eV": 0.59}], "levels_of_metastable_charges_between": [{"transition": "(+1/0)", "above_valence_band_eV": {"HSE06": 8.04, "PBE0": 8.44, "r2SCAN": 7.26, "r2SCAN_in_the_large_cell": 7.25}, "below_conduction_band_in_HSE06_eV": 0.06}, {"transition": "(0/-1)", "above_valence_band_eV": {"HSE06": 7.0, "PBE0": 7.37, "r2SCAN": 6.31, "r2SCAN_in_the_large_cell": 6.32}, "below_conduction_band_in_HSE06_eV": 1.11}]}, "H_i": {"stable_charges_in_HSE06": [1, -1], "charge_transition_levels": [{"transition": "(+1/-1)", "above_valence_band_eV": {"HSE06": 5.49, "PBE0": 5.87, "r2SCAN": 4.64, "r2SCAN_in_the_large_cell": 4.64}, "below_conduction_band_in_HSE06_eV": 2.62}], "levels_of_metastable_charges_between": [{"transition": "(+1/0)", "above_valence_band_eV": {"HSE06": 6.06, "PBE0": 6.45, "r2SCAN": 5.1, "r2SCAN_in_the_large_cell": 5.1}, "below_conduction_band_in_HSE06_eV": 2.04}, {"transition": "(0/-1)", "above_valence_band_eV": {"HSE06": 4.91, "PBE0": 5.3, "r2SCAN": 4.18, "r2SCAN_in_the_large_cell": 4.17}, "below_conduction_band_in_HSE06_eV": 3.19}]}}, "states": [{"method": "HSE06", "charge": 3, "stable_for_fermi_levels_eV": [0.0, 0.12], "net_spin_μB": 1, "structure": "One Al lies between the sites, with 6 O at 1.80 to 2.03 Å. One H lies between the sites, with 1 O at 0.99 Å. One F lies on a 4-fold site of O, with 3 Al at 1.90 to 2.09 Å and 1 H at 2.25 Å. A 6-fold site of Al is empty, 1.54 Å from the Al, 1.37 Å from the H and 2.10 Å from the F. Its largest moments, in μB, are 0.79 on O.", "energy_eV": {"HSE06": -262.24}, "of_which_Kumagai_Oba_correction_eV": 1.429, "nearest_atoms": ["Al -0.37 -0.33 -1.65", "H -0.47 0.94 0.46", "F 1.20 -0.30 1.30", "O -1.05 0.97 1.25", "O 0.50 1.08 -0.91", "O 0.40 -1.81 -0.96", "O -2.03 -0.23 -0.96", "Al 2.09 -1.76 2.13", "Al 2.06 1.11 0.33", "O 1.14 -0.36 -2.98", "O -1.17 -1.59 -3.00", "O -1.06 1.03 -2.99", "Al -0.40 -0.29 2.64", "O -1.11 -1.67 1.40", "Al -2.77 1.05 0.35", "Al -0.33 2.53 2.13", "O 1.28 2.53 1.21", "O -2.01 2.30 -0.94", "Al -0.36 -0.31 -4.16", "O 0.56 -1.67 3.36"]}, {"method": "HSE06", "charge": 2, "stable_for_fermi_levels_eV": [0.12, 4.93], "net_spin_μB": 0, "structure": "One Al lies between the sites, with 6 O at 1.80 to 2.07 Å. One F lies on a 4-fold site of O, with 3 Al at 1.88 to 2.10 Å. One H lies between the sites, with 1 O at 0.98 Å. A 6-fold site of Al is empty, 1.54 Å from the Al, 2.10 Å from the F and 1.38 Å from the H.", "energy_eV": {"HSE06": -262.123}, "of_which_Kumagai_Oba_correction_eV": 0.63, "nearest_atoms": ["Al -0.12 0.19 -1.64", "F 1.43 0.18 1.28", "H -1.17 -0.55 0.48", "O -0.94 -1.11 1.25", "O -1.79 0.22 -0.94", "O 0.79 1.59 -0.99", "O 0.62 -1.32 -0.98", "Al 2.28 -1.26 2.12", "Al 2.23 1.59 0.32", "O -0.85 1.51 -2.98", "O 1.37 0.11 -3.01", "O -0.96 -1.11 -3.01", "O -0.89 1.46 1.34", "Al -0.23 0.24 2.56", "Al -0.12 -2.59 0.35", "Al -2.62 -1.23 2.13", "Al -2.44 1.55 0.43", "O -3.43 0.17 1.22", "O -1.59 -2.56 -0.95", "Al -0.15 0.17 -4.16", "O 0.75 -1.17 3.32"], "next_state_found": {"method": "HSE06", "higher_by_eV": {"HSE06": 0.08}, "net_spin_μB": 0, "structure": "One Al lies between the sites, with 6 O at 1.79 to 2.06 Å. One H lies between the sites, with 1 O at 0.98 Å. One F lies on a 4-fold site of O, with 3 Al at 1.89 to 2.09 Å and 1 H at 2.29 Å. A 6-fold site of Al is empty, 1.54 Å from the Al, 1.39 Å from the H and 2.12 Å from the F."}}, {"method": "HSE06", "charge": 1, "stable_for_fermi_levels_eV": null, "net_spin_μB": 1, "structure": "One F lies on a 4-fold site of O, with 4 Al at 1.93 to 2.20 Å, 1 H at 2.01 Å and 1 O at 2.50 Å. One H lies between the sites, with 2 Al at 1.94 to 2.02 Å, 5 O at 1.99 to 2.06 Å and 1 F at 2.01 Å. Those two atoms are 2.01 Å apart. Its largest moments, in μB, are 0.65 on H.", "energy_eV": {"HSE06": -256.211}, "of_which_Kumagai_Oba_correction_eV": 0.186}, {"method": "HSE06", "charge": 0, "stable_for_fermi_levels_eV": [4.93, 7.73], "net_spin_μB": 0, "structure": "One F lies 0.92 Å from a 4-fold site of O, with 3 Al at 1.76 to 2.16 Å, 1 H at 1.86 Å and 1 O at 2.25 Å. One H lies between the sites, with 2 Al at 1.73 to 1.79 Å, 1 F at 1.86 Å and 1 O at 2.04 Å. Those two atoms are 1.86 Å apart.", "energy_eV": {"HSE06": -252.263}, "of_which_Kumagai_Oba_correction_eV": 0, "nearest_atoms": ["F 0.20 0.73 0.53", "H -0.20 -0.73 -0.53", "Al 0.75 -1.34 0.78", "Al 0.85 1.58 -0.87", "Al -1.61 -0.01 -1.38", "O -0.94 -1.48 -2.29", "Al -1.66 0.12 1.39", "O 0.04 -2.89 0.00", "O -0.94 1.59 2.27", "O -2.35 -1.19 -0.01", "O 1.56 -0.06 2.24", "O 0.05 3.04 -0.03", "Al -1.60 -2.70 -0.86", "O 2.49 1.37 -0.03", "O 1.50 0.20 -2.15", "O -2.26 1.30 0.01"], "next_state_found": {"method": "HSE06", "higher_by_eV": {"HSE06": 0.13}, "net_spin_μB": 0, "structure": "One F lies 0.82 Å from a 4-fold site of O, with 1 H at 1.77 Å, 3 Al at 1.84 to 2.11 Å and 3 O at 2.23 to 2.33 Å. One H lies between the sites, with 2 Al at 1.57 to 1.72 Å and 1 F at 1.77 Å. Those two atoms are 1.77 Å apart."}}, {"method": "HSE06", "charge": -1, "stable_for_fermi_levels_eV": null, "net_spin_μB": 1, "structure": "One F lies between the sites, with 3 Al at 1.82 to 2.25 Å, 1 H at 2.00 Å and 2 O at 2.14 to 2.26 Å. One H lies between the sites, with 1 Al at 1.58 Å. A 4-fold site of O is empty, 1.06 Å from the F and 1.07 Å from the H. Those two atoms are 2.00 Å apart. Its largest moments, in μB, are 0.28 on Al, 0.15 on Al and 0.14 on H.", "energy_eV": {"HSE06": -243.984}, "of_which_Kumagai_Oba_correction_eV": 0.144}, {"method": "HSE06", "charge": -2, "stable_for_fermi_levels_eV": [7.73, 8.11], "net_spin_μB": 0, "structure": "One F lies between the sites, with 2 Al at 1.71 to 1.83 Å and 1 O at 2.22 Å. One H lies between the sites, with 2 Al at 1.54 to 1.62 Å. A 4-fold site of O is empty, 1.09 Å from the F and 1.82 Å from the H. Those two atoms are 2.39 Å apart. Of the host's other atoms, these have drawn together: Al–Al from 3.50 to 2.80 Å. Of the host's other atoms, these have drawn apart: O–Al from 1.97 to 2.59 Å and O–Al from 1.97 to 2.71 Å.", "energy_eV": {"HSE06": -236.809}, "of_which_Kumagai_Oba_correction_eV": 0.602, "nearest_atoms": ["F 0.24 -0.79 -0.70", "H 0.28 0.92 0.97", "Al 0.10 1.03 -0.55", "Al 0.37 1.19 2.57", "Al 0.58 -1.71 0.69", "Al -1.99 -0.06 0.96", "Al -2.02 -0.02 -1.55", "O 1.30 -0.45 2.01", "O -1.44 1.40 2.00", "O 2.07 1.07 -0.29", "O 2.27 -1.52 -0.15", "O 1.34 2.67 1.91", "O 1.24 -0.04 -2.62", "O -0.39 2.80 -0.26", "O -0.32 -3.09 -0.23", "O -1.28 -1.61 -2.44", "O -1.00 -1.50 1.85", "O -2.76 -1.41 -0.28"], "next_state_found": {"method": "HSE06", "higher_by_eV": {"HSE06": 0.44}, "net_spin_μB": 0, "structure": "One F lies between the sites, with 2 Al at 1.73 to 1.81 Å, 2 O at 2.12 Å and 1 H at 2.19 Å. One H lies between the sites, with 2 Al at 1.53 to 1.77 Å. A 4-fold site of O is empty, 1.62 Å from the F and 1.08 Å from the H. Those two atoms are 2.19 Å apart."}}, {"method": "HSE06", "charge": -3, "stable_for_fermi_levels_eV": null, "net_spin_μB": 1, "structure": "One F lies between the sites, with 2 Al at 1.77 to 1.91 Å and 2 O at 2.18 to 2.21 Å. One H lies between the sites, with 2 Al at 1.51 to 1.58 Å. A 4-fold site of O is empty, 1.36 Å from the F and 2.08 Å from the H. Those two atoms are 2.87 Å apart. Of the host's other atoms, these have drawn together: Al–Al from 3.50 to 2.70 Å. Of the host's other atoms, these have drawn apart: O–Al from 1.97 to 2.78 Å, O–Al from 1.97 to 2.90 Å and Al–O from 1.97 to 2.64 Å. Its largest moments, in μB, are 0.21 on Al, 0.16 on Al and 0.11 on Al.", "energy_eV": {"HSE06": -227.801}, "of_which_Kumagai_Oba_correction_eV": 1.379}], "search": {"charges_tried": [-4, -3, -2, -1, 0, 1, 2, 3, 4], "r2SCAN_relaxations_in_the_small_cell": 545, "r2SCAN_relaxations_in_the_main_cell": 56, "HSE06_relaxations": 21}, "host_crystal": {"lattice": "relaxed in r²SCAN", "primitive_cell_Å": ["-4.7587 0.0000 0.0000", "2.3794 -4.1212 0.0000", "-2.3794 1.3737 4.3315"], "atoms_Å": ["Al -4.7587 0.0000 1.9243", "Al 0.0000 -2.7474 2.4072", "Al -2.3794 -1.3737 0.2415", "Al -2.3794 -1.3737 4.0901", "O -3.3008 0.0000 3.2487", "O -1.4579 -2.7474 1.0829", "O -3.1083 -2.8586 3.2487", "O -1.6504 0.1112 1.0829", "O -0.7289 -1.2626 3.2487", "O -4.0298 -1.4849 1.0829"], "static_permittivity_in_r2SCAN_xx_yy_zz": [9.3, 9.3, 11.3], "supercells": {"small": {"atoms": 80, "nearest_image_Å": 9.5}, "main": {"atoms": 190, "nearest_image_Å": 12.7, "matrix": [[-2, -3, -1], [0, 2, -1], [3, 0, -1]], "k_point": [0.23, -0.23, -0.25]}, "large": {"atoms": 380, "nearest_image_Å": 16.1}}}, "notes_on_the_results": {"notes_with_values_in_HSE06_unless_they_name_another_method": ["F_O–H_i(+3) wasn't searched in full, and its shape wasn't carried to further charges."]}, "run_times": ["search of many r²SCAN relaxations, four at a time, in the small cell, 13 runs (80 to 81 atoms): 424 to 1,223 s each on 16 vCPUs (AMD EPYC).", "r²SCAN relaxation, in the main cell, 57 runs: 32 to 190 s each on 8 vCPUs (AMD EPYC, Intel Xeon).", "HSE06 band edges, in the primitive cell (10 atoms): 9 s on 32 vCPUs (AMD EPYC).", "r²SCAN band edges, in the primitive cell, 2 runs (10 atoms): 8 to 29 s each on 32 vCPUs (AMD EPYC).", "HSE06 relaxation, in the main cell, 22 runs: 5 to 13 s each on one H100.", "r²SCAN relaxation, in the large cell: 32 s on 32 vCPUs (AMD EPYC).", "r²SCAN relaxation, in the large cell, 3 runs: 6 to 7 s each on one H100.", "PBE0 relaxation, in the main cell, 4 runs: 5 to 6 s each on one H100.", "PBE0 band edges, in the primitive cell (10 atoms): 10 s on 32 vCPUs (AMD EPYC)."]}